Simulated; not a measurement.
{"formula": "Bi2Te3", "space_group": "R-3m", "property": "relaxed structure and formation energy", "method": {"name": "r²SCAN+rVV10", "program": "dft", "known_error": "On layered crystals in our tests, it missed measured formation enthalpies by 0.08 eV per atom and volumes by 1.9% on average. Its competing phases and elements may have used one too. Put on one zero, their energies agreed within 0.13 meV per atom in nine of ten, but about one magnetic run in fifty ended in another state."}, "notes": ["The values with spin–orbit coupling rest on a further run, with no atom moved. All the others leave it out. In our tests on four compounds of Pb, formation energies lay 0.12 eV per atom below measured enthalpies on average without the coupling, and 0.03 below with it.", "The hull is built from a list of measured and predicted phases of these elements, in the same method. Most of those were relaxed by a learned potential and then loosely by DFT, which in a few left the potential's cell as it was.", "Without spin–orbit coupling, which lowers free atoms of Tl, Pb, Bi and Po, the cohesive energy is too high.", "A label such as Te1 counts that element's sites, in the structure's order.", "The formation energy is relative to rhombohedral Bi and trigonal Te.", "Its two gaps alone don't show whether spin–orbit coupling has inverted the bands.", "Without spin–orbit coupling, the gap in r²SCAN+rVV10 of a compound of Pb, Bi or Po can be far wider than the real one, as it is in PbTe and Bi₂Te₃.", "With spin–orbit coupling a gap in r²SCAN+rVV10 is usually too narrow, unless the bands are inverted, so it needn't be nearer the real one than the gap without."], "caution": "Some of these results are doubtful; see the notes after them.", "structure": {"cell": {"a": 4.393, "c": 31.468}, "sites": [["Bi", "6c", 0, 0, 0.3982], ["Te", "3a", 0, 0, 0], ["Te", "6c", 0, 0, 0.2141]], "relaxed_in": "r²SCAN+rVV10", "before_relaxation": {"source": "a measured one from the Crystallography Open Database", "space_group": "R-3m", "cell": {"a": 4.395, "c": 30.44}, "sites": [["Bi", "6c", 0, 0, 0.4005], ["Te", "3a", 0, 0, 0], ["Te", "6c", 0, 0, 0.2097]]}}, "values": {"formation_energy_eV_per_atom": -0.271, "energy_above_hull_meV_per_atom": 0, "cohesive_energy_eV_per_atom": 2.79, "band_gap_eV": 0.7, "gap_is_direct": true, "least_direct_gap_eV": 0.7, "density_g_per_cm3": 7.59, "volume_Å3_per_atom": 35.06, "magnetic_order": "none", "formation_energy_with_spin_orbit_eV_per_atom": -0.193, "band_gap_with_spin_orbit_eV": 0.07, "least_direct_gap_with_spin_orbit_eV": 0.17, "dimensions_of_bonding": 2, "is_polar": false, "nearest_neighbours_Å": {"Bi–Te": 3.06}, "neighbours": {"Bi": "6 Te (3 at 3.06 and 3 at 3.26 Å) [BiTe₆ octahedron, angles 85 to 92°]", "Te1": "6 Bi at 3.26 Å", "Te2": "3 Bi at 3.06 Å"}, "lowest_mixture_of_other_formulas": [{"formula": "BiTe2", "space_group": "C2/m", "share_of_atoms": 0.514, "formation_energy_eV_per_atom": -0.176, "structure_is_by_analogy": true}, {"formula": "Bi8Te9", "space_group": "R-3m", "share_of_atoms": 0.486, "formation_energy_eV_per_atom": -0.239, "structure_is_from": "the Materials Project"}], "energy_above_that_mixture_meV_per_atom": -64}, "measured": ["Measured at an unlisted temperature: a = 4.395 Å and c = 30.440 Å (Feutelais et al., Materials Research Bulletin, 1993; COD 9012064). The relaxed volume is 3.3% larger. In the measured cell, the relaxed fractional coordinates put every atom within 0.14 Å of its measured place.", "The measured enthalpy of formation is −0.164 eV per atom, at 298 K, by electromotive force measurements, taken here to be of the form with space group R-3m (Hasanova et al., Condensed Matter and Interphases, 2020).", "The measured band gap is 0.175 eV, a direct gap, at 2 K, by Landau-level spectroscopy, on a film, taken here to be of the form with space group R-3m (Mohelský et al., arXiv:2004.13565, 2020).", "The measured topological class is that of a strong topological insulator, at 15 K, by spin- and angle-resolved photoemission, on a single crystal (Hsieh et al., arXiv:0904.1260, 2009).", "The measured bulk modulus is 37.4 GPa, at room temperature (quoted by Chen et al., Applied Physics Letters, 2011).", "The measured isotropic shear modulus is 18 GPa, at 300 K, by resonant ultrasound spectroscopy, on a polycrystal (Peng, thesis, 2021).", "The measured isotropic Young's modulus is 47 GPa, at 300 K, by resonant ultrasound spectroscopy, on a polycrystal (Peng, thesis, 2021).", "The measured longitudinal speed of sound is 2.8 km/s, at 300 K, by resonant ultrasound spectroscopy, on a polycrystal (Peng, thesis, 2021).", "The measured transverse speed of sound is 1.55 km/s, at 300 K, by resonant ultrasound spectroscopy, on a polycrystal (Peng, thesis, 2021).", "The measured Debye temperature is 162 K, from the low-temperature heat capacity (Shoemake et al., Physical Review, 1969).", "The measured pressure of the first change of structure is about 8 GPa, to a monoclinic C2/m phase, by Raman spectroscopy, on a single crystal (Pradhan et al., arXiv:1111.6284, 2011).", "The measured melting point is 859 K, by differential thermal analysis (Zeynalova, thesis, 2023).", "The measured standard entropy is 52.22 J/(K·mol of atoms), at 298 K (assessed by Robie and Hemingway, U.S. Geological Survey Bulletin 2131, 1995).", "The measured linear thermal expansion is 21 × 10⁻⁶/K, along c, at room temperature (quoted by Chen et al., arXiv:1112.1608, 2011).", "The measured linear thermal expansion is 14 × 10⁻⁶/K, in the basal plane, at room temperature (quoted by Chen et al., arXiv:1112.1608, 2011).", "The measured Grüneisen parameter is 1.5, at 295 K, from expansion, compressibility and heat capacity, on a powder (Bessas et al., Physical Review B, 2012).", "The measured thermal conductivity of the lattice is 1.65 W/(m K), in the basal plane, at 300 K, on a single crystal or an oriented polycrystal (quoted by Witting et al., Research, 2020).", "The measured highest Raman-active phonon that isn't an LO mode is 134 cm⁻¹, by Raman scattering, on a single crystal (Richter et al., Physica Status Solidi B, 1977).", "The measured static permittivity is 75, along c, at 15 K, from far-infrared reflectivity, on a single crystal (Richter et al., Physica Status Solidi B, 1977).", "The measured static permittivity is 290, in the basal plane, at 15 K, from far-infrared reflectivity, on a single crystal (Richter et al., Physica Status Solidi B, 1977).", "The measured electronic permittivity is 50, along c (quoted by Richter et al., Physica Status Solidi B, 1977).", "The measured electronic permittivity is 85, in the basal plane (quoted by Richter et al., Physica Status Solidi B, 1977).", "The measured elastic constants are C₁₁ = 68.5 GPa, C₁₂ = 21.8 GPa, C₁₃ = 27 GPa and C₃₃ = 47.7 GPa, at 280 K, by ultrasound, on a single crystal (quoted by Bessas et al., Physical Review B, 2012).", "The measured elastic constant C₄₄ is 27.4 GPa, at room temperature, on a single crystal (quoted by Yousefpour and Bhattacharya, arXiv:2612.09144, 2026).", "A measured enthalpy of formation is usually for about 298 K, and from the elements in their standard states. It includes zero-point motion and the heat that the compound and its elements take up from 0 K, which a calculated formation energy leaves out.", "A measured gap includes the effects of vibrations and of spin–orbit coupling, which usually narrow it, and an optical one is lower again by the exciton's binding. Where the gap is indirect, a value that isn't said to be direct or indirect may be the lowest direct gap.", "Measured: band gap 0.13 eV (rhombohedral tetradymite, earlier experiments).", "Measured: band gap 0.15 eV (300 K).", "Measured: cohesive energy 2.34 eV per atom (heats of formation).", "Measured: density 7.74 g/cm³ (hexagonal, 298 K).", "Measured: density 7.7 g/cm³ (tetradymite).", "Measured: density 7.859 g/cm³ (hexagonal, 298 K).", "Measured: formation enthalpy -77.4 kJ/mol (298 K).", "Measured: formation enthalpy -78.2 kJ/mol.", "Measured: smallest direct gap 0.18 eV.", "Measured: volume 33.95 Å³/atom (diffraction).", "Measured: volume 33.87 Å³/atom (diffraction)."], "notes_on_the_results": {"notes": ["DFT reaches this structure both by itself and after a learned potential has taken the relaxation's first steps. No distortion of lower symmetry was looked for, except any that an order of spins or orbitals brings, so the crystal may be unstable against one.", "With a gap as narrow as this crystal's, r²SCAN+rVV10 can put the wrong valley lowest, as it does in Ge.", "Through its 6 Te, Bi shares edges with 9 Bi, and corners with 3 Bi (Bi–Te–Bi 180°).", "The strongest bonds, judged by their lengths, form layers, and the shortest contact between those is Te–Te at 3.92 Å.", "Learned potentials relaxed some other structures of this formula and put them higher, and DFT didn't calculate them, so one may still be lower. Of those with another symmetry than this one, the nearest are in space groups Pnma and C2/m, and are estimated to lie about 55 and 80 meV per atom higher.", "The relaxed crystal is itself among the listed phases, one from the Materials Project, and the Materials Project or the COD lists a sample in its space group.", "No moments survive from a start with parallel spins.", "The band gap is direct, at Γ."]}, "run_times": {"relaxation_and_ground_state": ["r²SCAN+rVV10 single point, 3 runs (5 atoms): from 4 s (100 k-points) to 9 s (64 k-points, spin-polarised) on 4 vCPUs, summing to 18 s.", "r²SCAN+rVV10 relaxation, 4 runs (5 atoms): from 3 s (64 k-points, 2 steps) to 19 s (338 k-points, 6 steps) on 4 vCPUs, summing to 34 s.", "r²SCAN+rVV10 single point with band energies, 2 runs (5 atoms, 144 k-points): 6 s (bands at 23 k-points) and 8 s (bands at 94 k-points) on 4 vCPUs (AMD EPYC).", "r²SCAN+rVV10+SOC single point with band energies (5 atoms, 100 k-points, bands at 6 k-points): 7 s on 4 vCPUs (AMD EPYC).", "r²SCAN+rVV10+SOC single point with band energies (5 atoms, 100 k-points, with a search for the band edges over many further k-points): 13 s on 16 vCPUs (AMD EPYC).", "Together these used 8.3 vCPU-minutes."]}}